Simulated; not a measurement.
{"formula": "K2CoPd2O6", "space_group": "C2/m", "property": "refractive index and optical absorption", "method": {"name": "r²SCAN+U by independent particles, moved to HSE06's gap, without excitons, local fields, phonons or spin–orbit coupling", "program": "dft", "known_error": "We have no test on magnets, and in our tests on 54 other crystals with direct gaps over 1.2 eV, it missed the refractive index measured below the gap by 3% on average."}, "notes": ["In a magnet one shift for all transitions is crude, and those within an ion's own shell, which colour many such crystals, are missing.", "The onsets share the error of HSE06's gap. In our tests on 44 magnetic insulators of 3d metals, HSE06 missed the measured gap, mostly an edge of absorption, by 0.7 eV on average, and was usually too wide.", "Coordinates of k are in the reciprocal axes of the conventional cell.", "The remaining notes are on the crystal's structure and ground state.", "In our tests on oxides, the gap in r²SCAN with a U missed measured ones by 0.5 eV on average, and was about as often too wide as too narrow.", "r²SCAN+U can choose the wrong magnetic order, or give one to a crystal that really has none."], "caution": "The crystal's structure or ground state is in some doubt; see the notes after the results.", "structure": {"cell": {"a": 5.321, "b": 9.266, "c": 6.297, "beta": 105.81}, "sites": [["K", "4g", 0, 0.1644, 0], ["Co", "2c", 0, 0, 0.5], ["Pd", "4h", 0, 0.334, 0.5], ["O", "4i", 0.2894, 0, 0.3301], ["O", "8j", 0.2256, 0.1725, 0.6684]], "relaxed_in": "r²SCAN+U (U = 2.3 eV on Co)", "starting_structure": "a calculated one from the Alexandria database"}, "values": {"refractive_index_at_long_wavelengths": 2.38, "electronic_permittivity": 5.68, "refractive_index_at_589_nm": 2.66, "refractive_index_at_589_nm_by_polarisation": {"perpendicular to the ab plane": 2.24, "along b": 2.84, "along a": 2.85}, "birefringence_at_long_wavelengths": 0.423, "birefringence_at_589_nm": 0.61, "abbe_number": null, "onset_of_direct_absorption_at_1_per_μm_eV": 2.29, "onset_above_band_gap_eV": 0.17, "onset_of_direct_absorption_at_10_per_μm_eV": 2.71, "direct_absorption_at_589_nm_per_μm": 0, "efficiency_of_an_ideal_solar_cell_0.5_μm_thick_by_direct_absorption_percent": 15.1}, "ground_state": {"method": "r²SCAN+U", "program": "dft", "energy_above_hull_meV_per_atom": 0, "magnetic_order": "ferromagnetic", "kind_of_order_is_decided_in_this_method": false}, "notes_on_the_results": {"notes": ["Every transition is moved up by 0.88 eV, which makes the least direct gap 2.25 eV, as in HSE06. The band gap in HSE06 is 2.12 eV, and without phonons nothing is absorbed between the two.", "The transition across r²SCAN+U's least direct gap, at a point near k = (0.71, 0, −0.3), is weak: its Kane energy 2|p|²/m is 0.07 eV, as a mean over polarisations. The first transition at that point whose mean Kane energy is 1 eV or more lies 2.31 eV higher.", "Some polarisation reaches 1 per μm at 2.26 eV, and at 2.46 eV all of them do, a spread of 0.21 eV. The first polarisation lies perpendicular to the bc plane and the last perpendicular to the ab plane, 77° apart.", "Up to 9 eV, the mean ε₂, smoothed by 0.1 eV, has peaks of 5.4 at 3.4 eV, 9.4 at 4.7 eV, 3.9 at 6.9 eV and 2.1 at 8.1 eV.", "The mean index rises by 0.3148 from 656 to 486 nm, for an Abbe number of 5.3, which doesn't count, since the crystal absorbs at or near those wavelengths.", "Sunlight (AM1.5G) offers 12.1 mA/cm² above the band gap of 2.12 eV, of which a film 500 nm thick on a mirror, with no reflection at its front, absorbs 9.1 by direct transitions. With only the radiative loss of a perfect absorber with that gap, a film's efficiency would be 15.1%.", "The remaining notes are on the crystal's structure and ground state.", "The magnetic order is undecided, since the lowest states are too close to rank with confidence."]}, "run_times": {"this_property": ["HSE06 single point with band energies (11 atoms, 48 k-points, bands at 7 k-points, spin-polarised): 64 s on 16 vCPUs (Intel Xeon).", "r²SCAN+U single point with independent-particle optics (11 atoms, 240 k-points, 120-point k-mesh for the optics, 103 bands, k·p interpolation between the k-points, spin-polarised): 46 s on 16 vCPUs (Intel Xeon).", "r²SCAN+U single point with independent-particle optics (11 atoms, 240 k-points, 1 k-point for the optics, 30 empty bands, spin-polarised): 51 s on 16 vCPUs (Intel Xeon).", "Together these used 43 vCPU-minutes."]}}